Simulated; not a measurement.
{"material": "amorphous SiO₂/largely crystalline HfO₂ with an oxide layer of 75% Ba and 25% Mg", "family": "dipole layers between amorphous silica and largely crystalline hafnia", "design": {"dopant": "Ba", "codopant": "Mg", "share": 25}, "added_cations_1e14_per_cm2": {"Ba": 5.44, "Mg": 1.81}, "method": "Learned potentials made this structure. NEP89 quenched the two films, and PET-MAD relaxed them, and then, with every mass set to 25 u, melted the middle of the stack at 5000 K, held it at 3200 K for 4.5 ps, cooled it to 1400 K in 9 ps and then to 100 K, and relaxed it. r²SCAN at 500 eV (PAW, Γ point, dipole correction) then relaxed it for up to 12 steps, towards 0.12 eV/Å. Atoms tagged 0 stayed where the potentials put them, and those tagged 2 moved as one body. The undoped stacks' and crystalline oxides' values were calculated beforehand in the DFT code, with the same PAW files. A threshold shift is the vacuum step of a blank, which is the same stack with a layer of HfO₂, less this stack's.", "check_against_measurements": "This method missed its check: for six elements, differences between mean shifts were 0.32 V off, where 0.25 was allowed and predicting no change gives 0.44. That supports a large change's direction, and not its size. The other quantities are unchecked. No measured shift was compared for Ba.", "limits": "There is no silicon channel, gate metal or fixed charge, and the layer was put at the interface by hand. The potentials have no explicit long-range electrostatics. PET-MAD's energies favour large dipoles more than r²SCAN's do, so it probably exaggerates differences between layers. The slab's free faces can set its gap. The melt's height is fixed by an assumed volume for each oxide, which the added thickness mostly repeats.", "note": "This is one small glass. Its step scatters from glass to glass by 0.6 to 1.2 V, depending on the layer, so only the mean of many is a prediction. A state's shares are as the DFT code divides it among the atoms, and another division would give other shares.", "zero_of_the_shifts": "The blank only adds HfO₂ to HfO₂, which should shift nothing, yet its vacuum step lies 0.26 ± 0.05 V from that of the stack with no layer, for an unknown cause. So the zero of these shifts is unsure by about that much, and those from the blank were mostly more negative than the measured ones.", "threshold_shift_of_all_cells_V": {"mean": -1.314, "standard_error": 0.082, "cells": 126, "mean_from_the_stack_with_no_layer": -1.048}, "r2SCAN": {"vacuum_step_hafnia_less_silica_eV": 0.25, "slab_gap_eV": 2.684, "highest_filled_state_shares": {"O": 0.95, "Si": 0.0, "Hf": 0.05, "Ba": 0.0, "Mg": 0.0}, "lowest_empty_state_shares": {"O": 0.62, "Si": 0.07, "Hf": 0.07, "Ba": 0.24, "Mg": 0.01}, "threshold_shift_V": -1.34, "largest_force_left_eV_per_angstrom": 0.107, "dopants": {"Ba": {"effective_coordination_number": 5.48, "oxygen_bond_angstrom": 2.666, "share_of_its_oxygens_on_Si": 0.6, "share_of_its_oxygens_on_Hf": 0.44}, "Mg": {"effective_coordination_number": 3.8, "oxygen_bond_angstrom": 2.007, "share_of_its_oxygens_on_Si": 0.12, "share_of_its_oxygens_on_Hf": 0.88}}, "Si_O_Si_bridges": 43, "oxygens_on_one_Si": 10, "O_O_bonds": 0}, "structure_from_the_learned_potentials": {"cell_angstrom": [10.5, 10.5, 29.0], "elements": "O O O Si O O Si Si O O O O O O Si O O Si Si O O O Si O O Si Si Si Si O O O Si Si O O O O O O O O O Si O Si O O O O O O Si Si Si O Si O Si O Si O O Si O Si Si O O O O O O O Hf Hf O O O Hf O O O Hf O Hf Hf O O O O Hf O Hf O O Hf O Hf O Hf O O Hf O Hf O O O O O O Hf O O O O Hf Hf Hf O O O O O Hf O Hf O O O Hf Hf Hf O O Hf O Hf O O O O O O Ba Ba Ba O O Ba Mg O O O Ba O Ba Mg O", "tags": "0101010001001100011110011111000000101000011100110011001110000000111100112121111221111222211111112111122221221222211122112221111212112112212211211111111111111111", "positions_angstrom": [[1.491, 1.993, 8.637], [3.972, 2.004, 9.896], [9.067, 2.102, 5.132], [6.36, 9.468, 10.629], [9.126, 8.83, 7.289], [3.671, 6.865, 13.016], [10.117, 4.784, 8.013], [3.852, 3.66, 6.3], [1.049, 8.034, 7.356], [5.51, 8.512, 9.629], [8.272, 7.332, 5.289], [5.706, 0.946, 7.858], [6.771, 2.064, 9.706], [0.202, 10.208, 8.757], [5.2, 6.271, 6.915], [8.322, 10.027, 5.094], [3.523, 3.583, 7.861], [0.578, 1.035, 9.596], [4.165, 5.934, 14.254], [0.915, 2.614, 15.095], [0.575, 5.938, 14.287], [2.605, 4.09, 5.388], [10.39, 8.672, 8.292], [2.958, 3.585, 12.497], [1.334, 5.671, 11.781], [9.652, 3.34, 10.727], [5.422, 1.814, 10.619], [1.806, 4.186, 11.515], [1.323, 4.971, 5.763], [8.034, 4.657, 5.485], [4.728, 7.453, 5.909], [4.507, 6.543, 8.362], [7.152, 0.854, 8.61], [3.943, 8.838, 6.205], [3.178, 7.903, 10.483], [4.949, 4.838, 6.211], [9.949, 4.574, 9.599], [9.481, 3.463, 7.309], [6.614, 1.457, 5.413], [8.233, 0.871, 7.391], [0.058, 4.29, 5.023], [7.495, 10.088, 9.566], [5.442, 2.791, 11.924], [4.075, 7.978, 9.095], [1.112, 4.947, 7.391], [1.286, 8.006, 5.743], [9.678, 1.901, 9.929], [1.173, 0.575, 10.995], [4.82, 10.1, 5.778], [6.773, 6.34, 7.176], [2.372, 4.078, 10.027], [9.964, 7.822, 9.57], [9.26, 3.594, 5.692], [5.319, 1.043, 6.268], [2.833, 2.848, 9.088], [3.473, 9.47, 12.82], [4.474, 3.386, 13.103], [9.29, 6.03, 7.374], [9.034, 8.709, 5.665], [0.013, 8.662, 5.015], [8.076, 6.075, 6.292], [2.578, 8.879, 5.355], [1.52, 6.485, 5.266], [8.101, 0.973, 5.768], [5.514, 0.268, 11.122], [2.977, 8.119, 12.176], [0.488, 6.599, 12.828], [1.34, 8.014, 12.551], [3.565, 8.89, 7.784], [4.25, 2.17, 5.872], [4.38, 2.407, 14.354], [8.412, 3.844, 11.554], [6.892, 5.434, 23.278], [9.658, 4.08, 16.112], [4.18, 5.671, 23.378], [6.098, 8.759, 19.371], [4.1, 2.178, 19.415], [0.181, 2.203, 18.302], [8.312, 1.632, 15.388], [4.296, 1.768, 23.418], [8.204, 0.319, 23.42], [2.881, 1.266, 16.925], [7.036, 3.385, 20.012], [9.102, 2.753, 19.538], [0.496, 3.24, 11.697], [6.961, 7.361, 22.592], [1.398, 3.627, 21.809], [5.258, 7.384, 23.811], [10.478, 3.551, 23.398], [9.458, 6.929, 12.462], [6.704, 9.44, 15.451], [1.206, 4.586, 15.675], [7.766, 9.413, 18.348], [2.072, 5.445, 18.677], [8.476, 1.22, 20.951], [9.883, 10.433, 16.531], [9.554, 9.141, 23.214], [1.991, 3.839, 19.875], [5.519, 5.714, 17.288], [4.333, 8.995, 18.644], [5.904, 2.098, 18.779], [8.02, 8.119, 23.985], [8.307, 6.244, 21.447], [9.17, 5.17, 22.972], [5.687, 2.017, 21.985], [2.296, 2.045, 18.618], [2.71, 2.177, 22.336], [4.89, 5.458, 21.564], [1.97, 8.693, 17.312], [2.326, 5.083, 22.815], [2.975, 0.06, 23.577], [8.479, 9.074, 21.503], [6.382, 3.939, 21.83], [0.684, 5.898, 17.274], [3.193, 9.384, 21.276], [1.85, 0.36, 19.756], [10.253, 6.83, 23.458], [4.169, 8.997, 23.048], [7.549, 0.156, 16.663], [10.013, 1.993, 16.392], [4.627, 3.718, 23.893], [5.488, 0.078, 23.538], [8.015, 3.358, 22.876], [6.42, 6.901, 18.594], [1.939, 7.037, 20.058], [9.001, 5.577, 17.28], [0.089, 8.968, 19.183], [9.381, 1.862, 22.755], [9.181, 7.449, 16.536], [0.202, 0.413, 23.365], [6.238, 0.284, 19.933], [0.005, 8.715, 17.276], [6.824, 0.178, 21.912], [2.412, 8.92, 19.323], [3.083, 4.977, 14.954], [2.873, 7.411, 23.274], [1.683, 0.281, 21.844], [3.72, 6.132, 18.016], [1.29, 6.888, 22.066], [5.794, 8.832, 21.645], [0.235, 2.031, 21.152], [0.142, 5.213, 21.439], [0.832, 8.857, 22.181], [7.307, 5.42, 16.216], [8.156, 1.836, 18.079], [4.14, 9.627, 16.002], [7.953, 6.327, 10.332], [7.724, 3.64, 14.129], [5.182, 4.826, 13.486], [2.327, 3.828, 17.269], [9.692, 9.392, 11.468], [3.935, 2.844, 16.266], [5.372, 3.712, 17.411], [5.784, 0.924, 17.132], [5.002, 6.697, 15.407], [7.5, 7.465, 14.436], [9.2, 4.63, 18.968], [2.13, 1.051, 13.258], [9.02, 9.922, 19.831], [7.131, 8.6, 11.709]]}, "structure_after_r2SCAN": {"cell_angstrom": [10.5, 10.5, 29.0], "elements": "O O O Si O O Si Si O O O O O O Si O O Si Si O O O Si O O Si Si Si Si O O O Si Si O O O O O O O O O Si O Si O O O O O O Si Si Si O Si O Si O Si O O Si O Si Si O O O O O O O Hf Hf O O O Hf O O O Hf O Hf Hf O O O O Hf O Hf O O Hf O Hf O Hf O O Hf O Hf O O O O O O Hf O O O O Hf Hf Hf O O O O O Hf O Hf O O O Hf Hf Hf O O Hf O Hf O O O O O O Ba Ba Ba O O Ba Mg O O O Ba O Ba Mg O", "tags": "0101010001001100011110011111000000101000011100110011001110000000111100112121111221111222211111112111122221221222211122112221111212112112212211211111111111111111", "positions_angstrom": [[1.491, 1.993, 8.637], [3.959, 1.975, 9.855], [9.067, 2.102, 5.132], [6.358, 9.488, 10.603], [9.126, 8.83, 7.289], [3.741, 6.968, 12.827], [10.117, 4.784, 8.013], [3.852, 3.66, 6.3], [1.049, 8.034, 7.356], [5.517, 8.538, 9.594], [8.272, 7.332, 5.289], [5.706, 0.946, 7.858], [6.789, 2.097, 9.646], [0.199, 10.225, 8.722], [5.2, 6.271, 6.915], [8.322, 10.027, 5.094], [3.523, 3.583, 7.861], [0.58, 1.033, 9.587], [4.281, 6.07, 14.056], [1.077, 2.73, 14.85], [0.671, 6.035, 14.122], [2.605, 4.09, 5.388], [10.39, 8.672, 8.292], [3.007, 3.7, 12.394], [1.368, 5.774, 11.614], [9.675, 3.365, 10.727], [5.432, 1.847, 10.544], [1.821, 4.27, 11.442], [1.323, 4.971, 5.763], [8.034, 4.657, 5.485], [4.728, 7.453, 5.909], [4.507, 6.543, 8.362], [7.152, 0.854, 8.61], [3.943, 8.838, 6.205], [3.155, 7.991, 10.411], [4.949, 4.838, 6.211], [9.963, 4.585, 9.59], [9.481, 3.463, 7.309], [6.614, 1.457, 5.413], [8.233, 0.871, 7.391], [0.058, 4.29, 5.023], [7.507, 10.097, 9.556], [5.472, 2.923, 11.744], [4.083, 7.993, 9.074], [1.112, 4.947, 7.391], [1.286, 8.006, 5.743], [9.695, 1.914, 9.946], [1.196, 0.577, 10.973], [4.82, 10.1, 5.778], [6.773, 6.34, 7.176], [2.365, 4.102, 9.956], [9.967, 7.859, 9.584], [9.26, 3.594, 5.692], [5.319, 1.043, 6.268], [2.824, 2.843, 9.076], [3.552, 9.558, 12.732], [4.546, 3.543, 12.934], [9.29, 6.03, 7.374], [9.034, 8.709, 5.665], [0.013, 8.662, 5.015], [8.076, 6.075, 6.292], [2.578, 8.879, 5.355], [1.52, 6.485, 5.266], [8.101, 0.973, 5.768], [5.549, 0.316, 11.084], [3.006, 8.233, 12.083], [0.549, 6.696, 12.682], [1.382, 8.126, 12.473], [3.565, 8.89, 7.784], [4.25, 2.17, 5.872], [4.556, 2.547, 14.168], [8.421, 3.872, 11.524], [7.111, 5.556, 22.943], [9.795, 4.151, 15.902], [4.399, 5.793, 23.043], [6.31, 8.875, 19.066], [4.316, 2.27, 19.049], [0.392, 2.308, 18.011], [8.56, 1.617, 15.007], [4.515, 1.89, 23.082], [8.423, 0.441, 23.085], [3.038, 1.353, 16.603], [7.246, 3.465, 19.674], [9.31, 2.846, 19.223], [0.529, 3.311, 11.676], [7.18, 7.483, 22.256], [1.616, 3.749, 21.474], [5.477, 7.506, 23.476], [10.696, 3.673, 23.062], [9.518, 7.01, 12.324], [6.891, 9.568, 15.078], [1.344, 4.667, 15.466], [7.957, 9.519, 18.017], [2.253, 5.553, 18.412], [8.691, 1.326, 20.611], [10.138, 10.487, 16.201], [9.773, 9.263, 22.878], [2.234, 3.931, 19.561], [5.703, 5.838, 17.034], [4.561, 9.099, 18.305], [6.126, 2.19, 18.454], [8.239, 8.241, 23.649], [8.526, 6.366, 21.112], [9.389, 5.292, 22.636], [5.906, 2.139, 21.649], [2.486, 2.136, 18.311], [2.929, 2.299, 22.0], [5.109, 5.58, 21.228], [2.218, 8.76, 16.966], [2.544, 5.205, 22.48], [3.193, 0.182, 23.242], [8.698, 9.196, 21.167], [6.601, 4.061, 21.494], [0.844, 6.023, 17.026], [3.419, 9.505, 20.927], [2.049, 0.454, 19.418], [10.472, 6.952, 23.122], [4.388, 9.119, 22.712], [7.749, 0.226, 16.329], [10.178, 2.062, 16.132], [4.846, 3.84, 23.557], [5.707, 0.2, 23.202], [8.234, 3.48, 22.541], [6.66, 7.007, 18.298], [2.173, 7.163, 19.737], [9.166, 5.696, 17.037], [0.312, 9.046, 18.82], [9.6, 1.984, 22.419], [9.341, 7.55, 16.239], [0.421, 0.535, 23.03], [6.45, 0.399, 19.59], [0.256, 8.76, 16.929], [7.043, 0.3, 21.576], [2.64, 9.029, 18.991], [3.21, 5.11, 14.736], [3.092, 7.533, 22.938], [1.902, 0.403, 21.509], [3.913, 6.209, 17.758], [1.508, 7.01, 21.731], [6.013, 8.954, 21.309], [0.449, 2.154, 20.818], [0.371, 5.34, 21.091], [1.05, 8.979, 21.845], [7.48, 5.519, 15.955], [8.399, 1.935, 17.705], [4.339, 9.731, 15.678], [7.967, 6.356, 10.321], [7.693, 3.664, 14.093], [5.28, 4.981, 13.243], [2.516, 3.933, 16.996], [9.665, 9.503, 11.518], [4.132, 2.934, 16.06], [5.604, 3.831, 17.106], [6.008, 1.063, 16.764], [5.152, 6.832, 15.178], [7.641, 7.492, 14.236], [9.405, 4.726, 18.699], [2.243, 1.15, 13.201], [9.249, 9.999, 19.486], [7.127, 8.607, 11.666]]}, "run_times": ["melt and quench of 2 cells with the learned potential PET-MAD, 64 runs (160 atoms): 1,938 to 5,224 s each on 4 vCPUs (AMD EPYC, Intel Xeon).", "r²SCAN relaxation, 127 runs (160 atoms): 118 to 1,087 s each on 16 vCPUs (AMD EPYC, Intel Xeon).", "HSE06 single point, 4 runs (160 atoms): 480 to 941 s each on 16 vCPUs (AMD EPYC, Intel Xeon)."]}